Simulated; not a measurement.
{"formula": "NaNiPu2S4", "space_group": "Cmcm", "property": "plasma frequency and Fermi velocity", "method": {"name": "r²SCAN", "program": "The DFT code and BoltzTraP2 26.3.1", "known_error": "In our tests on 28 metals, its plasma frequencies missed the measured ones by 13% in the median and were mostly too high, most of all in the magnets Fe and FeSn, at 1.7 and 2.6 times the measured."}, "notes": ["BoltzTraP2 interpolated the bands from 339 irreducible k-points. The sums over the Fermi surface are at 300 K, without spin–orbit coupling. The plasma frequency is Drude's, unscreened. All electrons are taken to have one mean free path λ, which isn't calculated. Correlations that make electrons heavier are left out.", "In reality an actinide's 5f bands are much changed by spin–orbit coupling and by correlation, which are left out, so these figures are only a rough guide wherever those bands reach the Fermi level.", "These are the figures of the magnetic order that is given, and can change much with that order.", "The remaining notes are on the crystal's structure and ground state.", "A partly filled 5f shell has several states in r²SCAN, and a calculation can end in one that is up to 0.1 eV per atom above the lowest, with another gap and another ranking of the magnetic orders. In our tests, r²SCAN's volumes for metals with moments on plutonium ran from 6% too small to 10% too large.", "The ground state's moments on plutonium are the spins alone, without the orbital moments that spin–orbit coupling brings. The real moments on plutonium, and their order, may be quite different, and in many such metals they vanish.", "DFT can miss strong correlation in the 5f bands of plutonium, so the real states at the Fermi level may be quite different.", "Without a U, r²SCAN can turn an insulating sulfide or selenide with moments into a metal, as r²SCAN did GaV₄S₈ in our tests, though most such metals had no gap in HSE06 either.", "r²SCAN can give a metal moments that are too large, or that the real one lacks, and can choose the wrong order."], "caution": "The crystal's structure or ground state is in some doubt; see the notes after the results.", "structure": {"cell": {"a": 3.943, "b": 13.377, "c": 13.558}, "sites": [["Na", "4c", 0, 0.1095, 0.25], ["Ni", "4c", 0, 0.8438, 0.25], ["Pu", "8f", 0, 0.3653, 0.0615], ["S", "4a", 0, 0, 0], ["S", "4c", 0, 0.433, 0.25], ["S", "8f", 0, 0.266, 0.6206]], "relaxed_in": "r²SCAN", "starting_structure": "a calculated one from the Alexandria database"}, "values": {"plasma_frequency_eV": 1.16, "rms_fermi_velocity_1e5_m_per_s": 1.71, "resistivity_times_mean_free_path_1e-16_ohm_m2": 66.2, "lowest_plasma_frequency_eV": 0.67, "highest_plasma_frequency_eV": 1.61, "resistivity_times_mean_free_path_along_best_axis_1e-16_ohm_m2": 36.9, "resistivity_times_mean_free_path_along_worst_axis_1e-16_ohm_m2": 168, "spin_polarisation_of_current_percent": 100}, "ground_state": {"method": "r²SCAN", "program": "dft", "energy_above_hull_meV_per_atom": 61, "magnetic_order": "ferrimagnetic", "kind_of_order_is_decided_in_this_method": false}, "notes_on_the_results": {"notes": ["The plasma frequency is 1.61 eV along a, 1.00 along c and 0.67 along b, with a root mean square of 1.16.", "The resistivity times λ is 36.9 × 10⁻¹⁶ Ω m² along a, 81.6 along c and 168 along b, with a harmonic mean of 66.2.", "The mean plasma frequency is 1.16 eV for the majority spin and 0.00 eV for the minority spin, which add in squares. In these sums the two spins have 0.39 and 0.00 states per eV and atom. With one relaxation time, the current's spin polarisation is 100%, in favour of the majority spin.", "The remaining notes are on the crystal's structure and ground state.", "The magnetic order is undecided, since the lowest states are too close to rank with confidence.", "Spin–orbit coupling takes the ground state's density of states at the Fermi level from 0.40 to 0.85 per eV per atom. So large a change may come from a sharp peak, and is then unreliable."]}, "run_times": {"this_property": ["r²SCAN single point with band energies, 5 runs (16 atoms, 324 k-points, spin-polarised): from 3.7 min (bands at 124 k-points) to 6.6 min (bands at 339 k-points) on 16 vCPUs (Intel Xeon), summing to 26 min.", "BoltzTraP2, band interpolation and Boltzmann transport, 3 runs (16 atoms): from 3 s (20 bands, 124 irreducible k-points) to 4 s (19 bands, 54 irreducible k-points) on 4 vCPUs (AMD EPYC), summing to 10 s.", "Together these used 6.9 vCPU-hours."]}}